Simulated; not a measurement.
{"formula": "V2WRu3", "space_group": "P4/mmm", "property": "orbital make-up of the electronic states", "method": {"name": "r²SCAN, with Löwdin's projections of the states", "program": "our DFT code", "known_error": "In our tests on 61 crystals, our DFT code and VASP agreed within 0.05 eV on a centre and 1 point on a share nine times in ten, but another choice of orbitals often changes a share by 10 to 60% of itself, and typically moves a centre by 0.1 eV, or by 0.3 for an early metal's d and 0.7 for a metal's p."}, "notes": ["Our DFT code projects the states on free atoms' orbitals, made orthogonal by Löwdin's method, and our own script averages over energy, so counts and shares are approximate.", "A shell's centre is the mean energy of the middle 80% of its filled states, over all its element's atoms, and its marks are the means around their 10% and 90% points. Its count includes its share of the bonds, so a formally empty shell has one too.", "Energies are from the Fermi level, and states are counted down to −12 eV, or −17 for V 3d and W 5d. A shell may have gaps between its marks, so its centre is a mean and needn't be a level. Weight in a distant band can pull a mark far out, and the centre too.", "Densities of states are of both spins, and are converged to about 5%, except beside narrow peaks and in dips. Those at the Fermi level are averaged over about 0.1 eV, so beside a steep edge they take in its tail.", "The rest of the states lies in shells that aren't named, such as most elements' outer s, or in no orbital, as between the atoms. Most metals' empty p shells aren't projected on, so their neighbours' counts and shares take in part of that weight.", "These states are calculated without spin–orbit coupling, which would split W 5d."], "caution": "The crystal's structure or ground state is in some doubt; see the notes after the results.", "values": {"filled_shells": {"V 3d": {"electrons_per_atom": 3.8, "centre_eV": -2.97, "lower_mark_eV": -5.2, "upper_mark_eV": -0.5}, "W 5d": {"electrons_per_atom": 4.8, "centre_eV": -2.94, "lower_mark_eV": -5.3, "upper_mark_eV": -0.7}, "Ru 4d": {"electrons_per_atom": 7.3, "centre_eV": -3.45, "lower_mark_eV": -5.3, "upper_mark_eV": -1.3}}, "states_at_the_fermi_level_per_eV_per_atom": 0.83, "mean_states_per_eV_per_atom_in_ranges_from_the_fermi_level": {"−1.5 to 0 eV": 0.68, "−0.3 to 0 eV": 0.7, "0 to 0.3 eV": 1.13, "0 to 1.5 eV": 1.5}, "shares_at_the_fermi_level_percent": {"V 3d": 50, "Ru 4d": 34, "W 5d": 9, "the rest": 7}, "states_at_the_fermi_level_per_eV_per_atom_of_its_element": {"V 3d": 1.25, "W 5d": 0.47, "Ru 4d": 0.56}}, "structure": {"cell": {"a": 2.891, "c": 9.925}, "sites": [["V", "2g", 0, 0, 0.3407], ["W", "1a", 0, 0, 0], ["Ru", "1d", 0.5, 0.5, 0.5], ["Ru", "2h", 0.5, 0.5, 0.1935]], "relaxed_in": "r²SCAN", "starting_structure": "a calculated one from the Alexandria database"}, "ground_state": {"method": "r²SCAN", "program": "our DFT code", "energy_above_hull_meV_per_atom": 83, "magnetic_order": "antiferromagnetic", "kind_of_order_is_decided_in_this_method": false}, "notes_on_the_results": {"notes": ["Within 1.5 eV of the Fermi level the density of states, per eV and atom and averaged over about 0.1 eV, is highest (1.90) at +1.10 eV. Within 1.5 eV of the Fermi level it is lowest (0.49) at −0.40 eV.", "The remaining notes are on the crystal's structure and ground state.", "The magnetic order is undecided, since the lowest states are too close to rank with confidence. DFT often gives a metal weak moments that the real one lacks, so this one's may not be real."]}, "run_times": {"this_property": ["Our DFT code, r²SCAN single point with density of states (6 atoms, 576 k-points, 3,703-point k-mesh for the density of states, spin-polarised): 43 s on 16 vCPUs (AMD EPYC)."]}}